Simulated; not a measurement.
{"formula": "Sr2Co(CO3)F5", "space_group": "P2_1/c", "property": "Bader charges", "method": {"name": "r²SCAN+U (U = 2.3 eV on Co), with Bader's analysis of the density", "program": "our DFT code", "known_error": "In our tests on over 100 crystals, our DFT code's and VASP's mean charges of an element differed by 0.01 e in the median, and by about 0.3 e at most, in perchlorates, where our DFT code's match a calculation with all the electrons."}, "notes": ["Sites are numbered by element in the order of the structure's list, and are given only where an element's atoms differ by 0.05 e or more.", "A Bader charge is not an oxidation state: in a salt it's usually smaller, and in an alloy it also counts how the atoms share the space.", "Our own script averages the atoms' charges, and gives any maximum of the density on a bond between two like atoms of a non-metal or metalloid to those atoms.", "The remaining notes are on the crystal's structure and ground state.", "In a compound of low-spin Fe, Co or Ni without moments, the gap in r²SCAN+U can be too wide as well as too narrow."], "values": {"mean_charges_e": {"Sr": 1.73, "Co": 1.73, "C": 2.36, "O": -1.28, "F": -0.74}, "charges_of_unlike_sites_e": {"O1": -1.34, "O2": -1.17, "O3": -1.34}, "mean_basin_volumes_Å3": {"Sr": 16.4, "Co": 6.9, "C": 3.2, "O": 14.7, "F": 13.4}}, "structure": {"cell": {"a": 5.471, "b": 8.708, "c": 13.425, "beta": 105.57}, "sites": [["Sr", "4e", 0.1917, 0.1089, 0.4028], ["Sr", "4e", 0.1916, 0.6387, 0.4118], ["Co", "4e", 0.2983, 0.6308, 0.6667], ["C", "4e", 0.3312, 0.126, 0.6426], ["O", "4e", 0.0957, 0.1211, 0.5908], ["O", "4e", 0.3788, 0.1319, 0.7422], ["O", "4e", 0.5037, 0.1251, 0.5945], ["F", "4e", 0.0197, 0.1298, 0.9332], ["F", "4e", 0.1773, 0.0294, 0.228], ["F", "4e", 0.1676, 0.7208, 0.2349], ["F", "4e", 0.3868, 0.7158, 0.0873], ["F", "4e", 0.4094, 0.009, 0.0853]], "relaxed_in": "r²SCAN+U (U = 2.3 eV on Co)", "starting_structure": "a calculated one from the Alexandria database"}, "ground_state": {"method": "r²SCAN+U", "program": "our DFT code", "energy_above_hull_meV_per_atom": 37, "magnetic_order": "none"}, "run_times": {"this_property": ["Our DFT code, r²SCAN+U single point with Bader charges (48 atoms, 72 k-points): 52 s on 16 vCPUs (AMD EPYC)."]}}